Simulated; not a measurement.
{"step": "CH2CN* → CHCN* + H*", "face": "RuAl(100)", "about": "Part of a network of reactions for the thermal atomic layer deposition of RuAl on itself. The slab was cut from the crystal at rev-vdW-DF2's lattice (a = 2.993 Å), and is 8.8 Å thick, with its lowest 57% of atoms held and Al outermost. In rev-vdW-DF2 it had the lowest surface energy of 8 endings of 5 low-index faces that aren't polar, each in its smallest cell, at chemical potentials midway between those of the film's equilibria with its two neighbouring solids. In rev-vdW-DF2's tests of this slab with Cl, CO and an adatom, a finer k-mesh than the energies' moved an energy of adsorption by up to 0.02 eV (0.9%), a wider cell (where the site was the same) by 0.02 eV (0.9%), and more held layers by 0.02 eV (1.2%), where the percentages are of those energies' mean size.", "method": "Plane-wave PAW DFT in our DFT code. rev-vdW-DF2 made the structures and vibrations, from starts that learned potentials proposed, and r²SCAN+rVV10, optB88-vdW and RPBE are single points on those structures. optB88-vdW is close kin to rev-vdW-DF2, so their agreement shows little, and RPBE has no dispersion, so it binds large fragments too weakly. A star marks what is adsorbed. Each fragment is alone in its cell on a clean face, where a film that grows is crowded and rough. Energies are electronic, with no zero-point energy unless they say so. The slab is Al48Ru36, with its lowest 48 atoms held, in a cell of 1.07 nm² by 25 Å, with a dipole correction. Its k-mesh is 2×2 shifted for structures and 3×3 for energies, which are extrapolated from a Gaussian smearing of 0.2 eV. Each energy had a search for lower electronic states. rev-vdW-DF2's also tested for a magnet, and the other methods have spin only where it found one. Wavenumbers are with the slab held still, so by the reduced mass the stretch of a bond to one of its atoms is too low, by up to about half where that atom is much the lighter. Reactants and products are each at their lowest found, and apart, from runs that aren't among those timed here. Atoms count as bonded within 1.22 times the sum of their covalent radii plus 0.1 Å, and hollows of different stacking aren't told apart.", "search": "The learned potential PET-MAD began 18 scans and 40 guesses with the bonds half made, and refined the lowest, which it also tried at 24 other places. Another learned potential climbed from 32 copies of the lowest tops. DFT tried 3 of the lowest paths, and a lower one may exist. Moves between sites and conformers are taken to be faster than the step. One calculator jumped between all these structures, which is the likely cause of any warning on its trajectory's energy.", "known_errors": ["Against 15 barriers of small molecules on Ru, Rh, Ir and NiAl, derived from measurements (three are those of functionals that match molecular beams, one of them RPBE), the mean absolute error was 0.41 eV (46% of the mean size) in rev-vdW-DF2, 0.50 (55%) in r²SCAN+rVV10, 0.35 (39%) in optB88-vdW and 0.16 (18%) in RPBE. On average rev-vdW-DF2 put the 7 from the gas 0.56 eV (77%) too low, the 5 splittings on the surface 0.29 eV (31%) too low and the 3 recombinations 0.28 eV (22%) too high. In rev-vdW-DF2, 29 differences between them of over 0.2 eV (0.87 on average) were 58% off, and 86% had the right sign. So rev-vdW-DF2 missed our pass mark (0.2 eV and 25%, with differences under 50% off and 85% right in sign). RPBE met it. Trends between faces are barely tested. No measured case had a halogen, a precursor or a large ligand, or was on Mo or a silicide.", "A random 162 steps were searched again on PET-MAD alone, about three times as hard and from another seed. In rev-vdW-DF2 its top was over 0.1 eV lower (about 14% of a typical barrier) in 24, and that much higher in 11. Only 10 of the lower ones were converged saddles that lead to the products, and those were at most 0.5 eV lower.", "As a test of the program alone, VASP made r²SCAN+rVV10 single points on the same structures for 1099 steps of smaller fragments without spin. Its barriers differed from our DFT code's by a mean 0.004 eV (0.6% of their mean size), and by at most 0.03."], "outcome": "The top is a saddle that was converged on DFT's forces, with a negative curvature along its mode. DFT relaxations from its two sides gave the structures before and after it. Those could stop at 0.05 eV/Å, so either may be a shelf and no true minimum.", "top_above_the_reactants_eV": {"rev-vdW-DF2": 1.5, "r²SCAN+rVV10": 1.51, "optB88-vdW": 1.52, "RPBE": 1.3, "range": "0.22 eV, 15% of their mean size (0.02 eV without RPBE)"}, "reaction_energy_eV": {"rev-vdW-DF2": 0.45, "r²SCAN+rVV10": 0.63, "optB88-vdW": 0.34, "RPBE": 0.16, "range": "0.47 eV, 119% of their mean size (0.29 eV without RPBE)", "signs": "agree"}, "rates": {"about": "By transition-state theory, at kT/h over the highest in free energy of the top and the two sides, with no tunnelling, diffusion or count of equivalent paths. Where two fragments meet, a constant is per site, and is to be multiplied by both coverages. The adsorbate's atoms vibrate harmonically on a rigid slab, with imaginary modes and those under 50 cm⁻¹ raised to that, which understates the entropy of what is loosely bound.", "°C": [200, 300, 400], "forward": {"rev-vdW-DF2_zero_point_change_to_the_top_eV": -0.19, "rev-vdW-DF2_prefactor_over_the_top_at_300_°C_per_s": "5.3e+13", "log10_rate_constant_per_s": {"rev-vdW-DF2": [-0.4, 2.2, 4.0], "r²SCAN+rVV10": [-0.5, 2.1, 3.9], "optB88-vdW": [-0.6, 2.0, 3.8], "RPBE": [1.8, 4.0, 5.5], "range": [2.4, 2.0, 1.7], "range_without_RPBE": [0.2, 0.2, 0.2]}}, "backward": {"rev-vdW-DF2_zero_point_change_to_the_top_eV": -0.04, "rev-vdW-DF2_prefactor_over_the_top_at_300_°C_per_s": "1.0e+13", "log10_rate_constant_per_s": {"rev-vdW-DF2": [2.3, 4.2, 5.5], "r²SCAN+rVV10": [4.1, 5.7, 6.8], "optB88-vdW": [0.9, 3.1, 4.6], "RPBE": [1.3, 3.4, 4.8], "range": [3.2, 2.6, 2.2], "range_without_RPBE": [3.2, 2.6, 2.2]}}}, "in_rev-vdW-DF2": {"apart": {"CH2CN*": "C to 1 Al; C to 2 Al; N to 2 Al and 1 Ru", "CHCN*": "C to 2 Al; N to 1 Al", "H*": "H to 1 Al"}, "along_the_path": {"before": {"eV_against_the_top_on_the_structures_mesh": -1.47, "parting_C1–H2_Å": 1.1, "bonded": "C to 1 Al; N to 1 Al"}, "top": {"eV_against_the_top_on_the_structures_mesh": 0.0, "parting_C1–H2_Å": 1.53, "bonded": "C to 1 Al; H to 1 Al; N to 1 Al"}, "after": {"eV_against_the_top_on_the_structures_mesh": -0.77, "parting_C1–H2_Å": 2.86, "bonded": "C to 1 Al; H to 1 Ru; N to 1 Al"}}, "at_the_top": {"bonds_to_the_slab_Å": {"C1–Al(s)": [2.05], "H2–Al(s)": [1.98], "N5–Al(s)": [1.96]}, "own_bonds_Å": {"C1–H3": 1.09, "C1–C4": 1.35, "C4–N5": 1.21}, "bader_charge_e": -1.47, "bader_charges_e": {"C1": -0.55, "H2": -0.14, "H3": 0.06, "C4": 0.68, "N5": -1.52}, "work_function_eV": {"clean": 3.36, "with_it": 3.79}, "largest_move_of_a_slab_atom_Å": 0.22, "wavenumbers_cm-1": "1238i 108 154 189 357 383 515 529 590 948 1014 1037 1174 1964 3100", "structure_Å": "C1 0.00 0.00 2.07; H2 -1.00 0.04 0.90; H3 -0.07 0.83 2.77; C4 -0.34 -1.28 2.36; N5 -0.72 -2.40 2.13; Al(s) 0.85 0.08 0.20; Al(s) -0.93 -2.54 0.19"}}, "run_times": ["a search for a fragment's poses with the learned potential PET-MAD (89 atoms): 411 s on 16 vCPUs (Intel Xeon).", "a search for a step's saddles with the learned potential PET-MAD (89 atoms): 947 s on 16 vCPUs (AMD EPYC).", "rev-vdW-DF2 search for a saddle and its ends in our DFT code, with the learned potential PET-MAD choosing the steps, 2 runs (89 atoms): 302 to 684 s each on 16 vCPUs (AMD EPYC).", "rev-vdW-DF2 relaxation of a slab in our DFT code (84 atoms): 28 s on 16 vCPUs (AMD EPYC).", "rev-vdW-DF2 single point on a slab in our DFT code, with a search for lower electronic states, 3 runs (84 to 89 atoms): 19 to 998 s each on 16 vCPUs (AMD EPYC).", "r²SCAN+rVV10 single point on a slab in our DFT code, with a search for lower electronic states, 2 runs (84 to 89 atoms): 89 to 114 s each on 16 vCPUs (AMD EPYC).", "optB88-vdW single point on a slab in our DFT code, with a search for lower electronic states, 2 runs (84 to 89 atoms): 42 to 48 s each on 16 vCPUs (AMD EPYC).", "RPBE single point on a slab in our DFT code, with a search for lower electronic states, 2 runs (84 to 89 atoms): 21 to 48 s each on 16 vCPUs (AMD EPYC).", "searches for saddles and their ends with a learned potential, and not DFT (89 atoms): 5 s on one shared H100.", "rev-vdW-DF2 force constants of an adsorbate by finite differences in our DFT code (89 atoms): 613 s on 16 vCPUs (AMD EPYC)."]}